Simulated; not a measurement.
{"formula": "Rb2LaGdO4", "space_group": "P-3m1", "property": "magnetic ordering temperature, exchange couplings and magnons", "method": {"name": "r²SCAN fit to collinear orders' energies, with a classical Monte Carlo", "program": "The DFT code and UppASD 6.0.2", "known_error": "Our tests had too few crystals with such spins to give its error."}, "notes": ["These values belong to the calculated collinear order, which may well not be the real one, and another order would have others.", "The couplings are from the energies of collinear orders, with the relaxed crystal held. 14 runs were made, in cells of up to 32 atoms. The k-meshes have 18 to 49 points.", "The model leaves out anisotropy, which can hold a collinear order against a small gain.", "The Curie–Weiss temperature is much rougher than an ordering temperature, and can have the wrong sign where couplings compete.", "A coupling's neighbours are the number of such pairs that an atom of its first site has, on average.", "With the same couplings, quantum spins S would have mean-field and Curie–Weiss temperatures (S + 1)/S times as large as these classical ones.", "The model leaves out the spins' dipolar energy, which matters where they order at a few kelvin.", "The remaining notes are on the crystal's structure and ground state.", "The gap in r²SCAN is typically 20 to 30% too narrow, by our tests.", "r²SCAN can choose the wrong magnetic order, or give one to a crystal that really has none."], "caution": "Some of these results are doubtful; see the notes after them.", "values": {"neel_temperature_K": null, "mean_field_temperature_K": null, "curie_weiss_temperature_K": -21, "model_keeps_the_order": false, "magnon_bandwidth_meV": null, "mean_spins_with_what_they_induce_μB": {"Gd": 7.0}, "chief_couplings": [{"pair": "Gd–Gd", "distance_Å": 3.63, "neighbours": 6, "spins": "67% opposed", "J_meV": -0.92}, {"pair": "Gd–Gd", "distance_Å": 6.3, "neighbours": 6, "spins": "67% opposed", "J_meV": 0.0}, {"pair": "Gd–Gd", "distance_Å": 7.27, "neighbours": 6, "spins": "parallel", "J_meV": 0.0}]}, "structure": {"cell": {"a": 3.635, "c": 13.086}, "sites": [["Rb", "2d", "1/3", "2/3", 0.2542], ["La", "1a", 0, 0, 0], ["Gd", "1b", 0, 0, 0.5], ["O", "2d", "1/3", "2/3", 0.5862], ["O", "2d", "1/3", "2/3", 0.9052]], "relaxed_in": "r²SCAN", "starting_structure": "a calculated one from the Open Quantum Materials Database"}, "ground_state": {"method": "r²SCAN", "program": "dft", "energy_above_hull_meV_per_atom": 18, "magnetic_order": "antiferromagnetic"}, "notes_on_the_results": {"notes": ["They are fitted to E = −Σ J e·e over pairs of unit vectors, so a positive J favours parallel spins. There are 4 couplings, out to 13.1 Å, which take in those of longer bonds. Of the couplings, 1 is too small to tell from none, and taken as none. The fit misses the energies by 0.00 meV per spin, where those energies span 3.7 meV per spin.", "All of one atom's couplings add up to: Gd +1.86 meV. In such a sum each counts as positive where it favours this order. In the model, parallel spins lie 3.7 meV per spin above this order, with the structure held.", "Cooled in UppASD, the model ends in a spiral or canted state, 0.43 meV per spin below this order. That gain is 31.5% of the cooled state's energy. In that state the Gd–Gd pairs at 3.63 Å that are parallel in this order have a mean cosine of −0.50, and the Gd–Gd pairs at 3.63 Å that are opposed in this order have a mean cosine of −0.50.", "In a classical Monte Carlo (UppASD) the cooled state orders at 3.2 K, against 11 K in mean field. Since that state isn't the collinear order that was calculated, neither of its temperatures is given as a value. In one direction its order has next to no stiffness, since its layers or chains are hardly coupled or since couplings cancel, and a lone layer or chain of such spins never quite orders. So the Monte Carlo's figure is only an estimate: the temperature at which the order spreads across the finite sample that was simulated, or across one of its layers. Whether and where the real crystal orders would depend on its anisotropy and on quantum fluctuations, which are left out."]}, "run_times": {"this_property": ["r²SCAN single point, 6 runs (16 atoms, spin-polarised): from 18 s (49 k-points) to 32 s (40 k-points) on 4 vCPUs (Intel Xeon), summing to 2.3 min.", "r²SCAN single point, 8 runs (32 atoms, spin-polarised): from 7 s (20 k-points) to 31 s (18 k-points) on 16 vCPUs (Intel Xeon), summing to 2.1 min.", "UppASD, classical Heisenberg Monte Carlo temperature scan with the model's ground state (2 spins and 18 couplings per cell, supercells of some thousands of spins): 63 s on 16 vCPUs (Intel Xeon).", "Together these used 61 vCPU-minutes."]}}